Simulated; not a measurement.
{"formula": "SrCoO3", "space_group": "P6_3/mmc", "property": "band gap and magnetic moments under pressure", "method": {"name": "r²SCAN+U (U = 2.3 eV on Co), from cells of slightly less and more volume with the shape and atoms relaxed, at 0 K", "program": "dft", "known_error": "In our tests of r²SCAN on nine mostly stiff crystals without moments, the gap's dE/d ln V was on average 1.0 eV from the measured one and its dE/dP 7 meV per GPa, though a soft crystal's error per GPa can be many times that, and those tests say nothing of a magnet's slopes."}, "notes": ["The remaining notes are on the crystal's structure and ground state.", "In our tests on oxides, the gap in r²SCAN with a U missed measured ones by 0.5 eV on average, and was about as often too wide as too narrow.", "r²SCAN+U can choose the wrong magnetic order, or give one to a crystal that really has none."], "caution": "Some of these results are doubtful; see the notes after them.", "values": {"gap_slope_with_pressure_meV_per_GPa": -34.4, "gap_slope_with_log_volume_eV": 3.52, "least_direct_gap_slope_with_log_volume_eV": 3.54, "log_moment_slope_with_log_volume": 0.93, "hydrostatic_bulk_modulus_GPa": 102}, "structure": {"cell": {"a": 5.402, "c": 4.71}, "sites": [["Sr", "2c", "1/3", "2/3", 0.25], ["Co", "2a", 0, 0, 0], ["O", "6h", 0.8451, 0.6902, 0.25]], "relaxed_in": "r²SCAN+U (U = 2.3 eV on Co)", "starting_structure": "a guess, made by putting other elements into another crystal's structure, and relaxing or resizing it with learned potentials"}, "ground_state": {"method": "r²SCAN+U", "program": "dft", "energy_above_hull_meV_per_atom": 18, "band_gap_eV": 1.31, "magnetic_order": "ferromagnetic", "kind_of_order_is_decided_in_this_method": false}, "notes_on_the_results": {"notes": ["With 2% less and more volume (steps of 0.02 in ln V), and the shape and atoms relaxed, in the same magnetic order, the pressure changes by +2.14 and −1.94 GPa, which is a bulk modulus of 102 GPa. Each 1% of volume changes a by 0.37% and c by 0.27%.", "The r²SCAN+U gap changes by −72 meV when squeezed and by +69 meV when stretched, so dE/d ln V is 3.52 eV and dE/dP is −34.4 meV per GPa.", "The least direct gap changes by −71 meV when squeezed and by +70 meV when stretched, so its dE/d ln V is 3.54 eV and its dE/dP is −34.7 meV per GPa.", "The integral of the spin density's size, which is 0.25 μB per atom, changes by −1.84% when squeezed and by +1.89% when stretched, so d ln m/d ln V is 0.93. The net moment doesn't change.", "In this method a strain lowers the structure's energy, so it is mechanically unstable, and these results are for it with its symmetry kept.", "The remaining notes are on the crystal's structure and ground state.", "Another structure of this formula, one built by analogy with a form of BaSr₃Co₄O₁₂, in space group Pnma, lies 15 meV per atom below the crystal.", "The magnetic order is undecided, since the lowest states are too close to rank with confidence.", "The gap depends on the order: in r²SCAN+U and on the same k-points, another state, with opposed spins and no net moment, has a gap that is 0.09 eV wider."]}, "run_times": {"this_property": ["r²SCAN+U relaxation in a fixed cell, 6 runs (10 atoms, 336 k-points, spin-polarised): from 9 s (1 step) to 24 s (4 steps) on 16 vCPUs, summing to 90 s.", "r²SCAN+U single point with band energies, 3 runs (10 atoms, 336 k-points, bands at 54 k-points, spin-polarised): 10 to 18 s each on 16 vCPUs, summing to 40 s.", "Together these used 35 vCPU-minutes."]}}